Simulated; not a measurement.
{"formula": "Al7BN8", "space_group": "Cm", "property": "a dopant's or impurity's charge states, levels and formation energy", "of": {"defect": "Ce on B's site"}, "series": ["Guests on B's site in Al7BN8 (Cm)", "Ce on B's site in different crystals"], "results": {"r²SCAN": {"method": {"name": "r²SCAN supercell at one k-point, searched from several starting structures in PBEsol, corrected for its size, and set against HSE06's band edges", "program": "VASP 6.6.1 for the supercells and the alignment of the band edges, and our DFT code for the host's permittivities, gap in HSE06 and competing phases, with our own scripts for the search, the relaxations and the size correction", "known_error": "Levels of a 4f shell weren't checked against measurement. In r²SCAN, Eu's lay 1.1 and 2.9 eV nearer the valence band, in two crystals, than an empirical model of spectra puts them. Formation energies were checked only for 8 interstitial 3d metals in Si, and were 0.43 eV (16%) from measured ones on average, and mostly too low.", "formation_energies": "They are VASP's, all lowered by 0.02 eV, which is our DFT code's difference from it on single points at a charge of +1, each with its own elements. That is because VASP's PAW files here are lighter."}, "values": {"host_band_gap_in_HSE06_eV": 5.08, "stable_charges": [1, 0, -2], "transition_levels": [{"charges": "+1/0", "above_valence_band_eV": 2.58, "below_conduction_band_eV": 2.5}, {"charges": "0/-2", "above_valence_band_eV": 4.88, "below_conduction_band_eV": 0.21}], "formation_energy_with_fermi_level_at_valence_band_top_eV": {"+1": -2.62, "0": -0.03, "-1": 4.97, "-2": 9.72, "-3": 15.49}, "formation_energy_with_fermi_level_in_mid_gap_eV": -0.07, "growth_for_these_energies": {"favours_the_defect": "most", "chemical_potentials_from_elements_at_0_K_eV": {"Ce": -1.63, "B": -0.94}, "in_equilibrium_with": ["the phases into which the crystal would decompose, in its place", "solid BN from the Materials Project", "solid Ce₃B₂N₄ from the Materials Project", "solid Ce₁₅B₈N₂₅ from the Materials Project"]}, "unpaired_electrons": {"+1": 0, "0": 1, "-2": 1}, "capture_of_a_carrier": {"charge_before": 0, "captures": "hole", "zero_phonon_line_eV": 2.58, "relaxation_energy_eV": 0.61, "mean_phonon_energy_meV": 81, "huang_rhys_factor": 7.5, "classical_barrier_to_nonradiative_capture_eV": 1.6, "emission_peak_if_radiative_eV": 1.97, "emission_width_at_300_K_eV": 0.55}}, "bader_charges": {"method": "Bader's partition of r²SCAN's density in our DFT code, on VASP's structures and spins, in units of e. They are usually much smaller than formal charges.", "doubt": "For this defect, or for many in silicon, our DFT code warned of the partition, or left some electrons in basins without a nucleus. So all these charges may be far off.", "by_the_cell's_charge": {"+1": {"guest": 2.06, "atom_that_it_replaces": 2.16, "nearest_neighbours": [{"element": "N", "count": 4, "mean_charge": -2.23, "in_the_perfect_crystal": -2.41}]}, "0": {"guest": 1.81, "atom_that_it_replaces": 2.16, "nearest_neighbours": [{"element": "N", "count": 4, "mean_charge": -2.33, "in_the_perfect_crystal": -2.41}]}, "−2": {"guest": 1.77, "atom_that_it_replaces": 2.16, "nearest_neighbours": [{"element": "N", "count": 4, "mean_charge": -2.34, "in_the_perfect_crystal": -2.41}]}}}, "second_code": {"method": "Our DFT code repeated the stable states in r²SCAN as single points on VASP's structures and spins, with its own PAW files and its own energies of the elements. It then searched each for a lower electronic state, with the spin free and the atoms held. The structures, the band edges, any change in a larger supercell and any hydrogen-like estimate are taken from the first calculation, so those aren't checked.", "levels_above_valence_band": {"(+1/0)": {"VASP_eV": 2.58, "dft_eV": 2.57, "difference_as_percent_of_the_gap": -0.3}, "(0/−2)": {"VASP_eV": 4.88, "dft_eV": 4.85, "difference_as_percent_of_the_gap": -0.5}}, "formation_energy_from_the_elements_in_mid_gap": {"VASP_eV": -0.75, "dft_eV": -0.76, "difference_as_percent": -2.3}, "search_by_charge": {"+1": "It found no state more than 0.05 eV lower.", "0": "It found no state more than 0.05 eV lower.", "−2": "It found no state more than 0.05 eV lower."}}, "g0w0": {"method": "Our DFT code ran G₀W₀ from r²SCAN, without spin–orbit coupling, on the host's own cell, with a k-mesh of 3×3×3, and on the defect's closed shells, with the supercell's 96 sites and one k-point. A closed shell's quasiparticle gives the level with the atoms held, and our own code corrects that for the cell's size, taking its charge as a point. VASP's energy of the relaxation that follows is added where an electron leaves, and subtracted where one arrives. A level that takes several electrons at once is the mean of its steps. These levels weren't converged in the cell's size or checked against measurements, and a d or f level can depend strongly on the functional from which G₀W₀ starts.", "host's_gap_eV": 5.84, "levels": {"(+1/0)": {"r²SCAN's_level_as_percent_of_HSE06's_gap": 51, "doubt": "Our DFT code warned of this quasiparticle, or it mixes several of r²SCAN's orbitals.", "G₀W₀'s_level_above_its_valence_band_eV": 2.54, "as_percent_of_its_gap": 44, "steps": [{"from_charge": 1, "to_charge": 0, "G₀W₀'s_level_with_the_atoms_held_eV": 3.27, "r²SCAN's_relaxation_energy_eV": 0.72}]}}}}, "HSE06": {"method": {"name": "HSE06 supercell at one k-point, with the atoms relaxed from where r²SCAN left them after a search in PBEsol, and corrected for its size", "program": "Our DFT code, after the semilocal runs in VASP 6.6.1, with our own scripts for the search, the relaxations and the size correction", "known_error": "Levels of a 4f shell weren't checked against measurement. In r²SCAN, Eu's lay 1.1 and 2.9 eV nearer the valence band, in two crystals, than an empirical model of spectra puts them."}, "values": {"host_band_gap_eV": 5.04, "stable_charges": [1, 0, -2], "transition_levels": [{"charges": "+1/0", "above_valence_band_eV": 2.15, "below_conduction_band_eV": 2.9}, {"charges": "0/-2", "above_valence_band_eV": 4.73, "below_conduction_band_eV": 0.32}], "capture_of_a_carrier": {"charge_before": 1, "captures": "electron", "zero_phonon_line_eV": 2.9, "relaxation_energy_eV": 0.82, "mean_phonon_energy_meV": 88, "huang_rhys_factor": 9.3, "classical_barrier_to_nonradiative_capture_eV": 1.32, "emission_peak_if_radiative_eV": 2.08, "emission_width_at_300_K_eV": 0.65}}}, "DD-RSH-CAM": {"method": {"name": "DD-RSH-CAM supercell at one k-point, with the atoms relaxed from where r²SCAN left them after a search in PBEsol, and corrected for its size", "program": "Our DFT code, after the semilocal runs in VASP 6.6.1, with our own scripts for the search, the relaxations and the size correction", "known_error": "Levels of a 4f shell weren't checked against measurement. In r²SCAN, Eu's lay 1.1 and 2.9 eV nearer the valence band, in two crystals, than an empirical model of spectra puts them."}, "values": {"host_band_gap_eV": 5.89, "stable_charges": [1, 0, -2], "transition_levels": [{"charges": "+1/0", "above_valence_band_eV": 2.78, "below_conduction_band_eV": 3.12}, {"charges": "0/-2", "above_valence_band_eV": 5.33, "below_conduction_band_eV": 0.57}], "capture_of_a_carrier": {"charge_before": 1, "captures": "electron", "zero_phonon_line_eV": 3.12, "relaxation_energy_eV": 0.92, "mean_phonon_energy_meV": 89, "huang_rhys_factor": 10.4, "classical_barrier_to_nonradiative_capture_eV": 1.31, "emission_peak_if_radiative_eV": 2.2, "emission_width_at_300_K_eV": 0.69}}}}, "formation_energy_from_the_elements_in_mid_gap": {"about": "The guest comes from its element at 0 K, and any atom that it replaces returns to its own, so no compound limits their chemical potentials. The Fermi level is in the middle of HSE06's gap, and each method has its own lowest charge there. The elements have r²SCAN's structures and magnetic orders in each method, but for weak moments and moves worth under 0.05 eV, and any change that r²SCAN found in a larger supercell is added in each. Unless it's noted otherwise, the r²SCAN and rev-vdW-DF2 values are VASP's, shifted by our DFT code's difference from it on single points in r²SCAN. The HSE06 value comes from the same code and supercells as its levels, with no dispersion forces. The rev-vdW-DF2 value comes from single points in VASP on r²SCAN's structures and spins, at each charge within 0.5 eV of the lowest in r²SCAN. HSE06's and rev-vdW-DF2's formation energies haven't been checked against measurements. The charge in mid-gap is +1 in r²SCAN, 0 in HSE06, +1 in rev-vdW-DF2. HSE06's value rests on elemental Ce, and a hybrid is poorly suited to a metal with partly filled d bands.", "r²SCAN": {"program": "VASP, shifted towards our DFT code", "charge": 1, "energy_eV": -0.76}, "HSE06": {"program": "our DFT code", "charge": 0, "energy_eV": -1.59, "by_charge_with_fermi_level_at_valence_band_top_eV": {"+1": -3.74, "0": -1.59, "−2": 7.87}}, "rev-vdW-DF2": {"program": "VASP, shifted towards our DFT code", "charge": 1, "energy_eV": -0.15}, "agreement": {"on_the_sign": "they agree", "spread_eV": 1.44, "spread_as_percent_of_the_mean_size": 173}}, "explaining_quantities": {"about": "These are for the first supercell, and the charges that came out stable, except those whose energy is only an estimate. Each functional relaxes from the last one's structure, and stops once it's predicted to gain under 8 meV more (16 in r²SCAN, after its first step), so distances may be a few hundredths of an Å off its own minimum, or still the last one's. One k-point can split bonds that should be equal, by as much as 6% for a soft centre in a narrow gap, and so a splitting of that size doesn't show a real distortion. A guest's move off its site may be false too. Orbitals are Kohn–Sham ones at the supercell's one k-point, which misses the band edges, and count from that functional's own valence-band top with no correction for the cell's charge, so they aren't transition levels. The nearest atoms needn't all be bonded.", "host_band_edges_on_r²SCAN's_structure_with_the_mean_potentials_aligned": {"r²SCAN": {"valence_band_top_eV": 0.0, "conduction_band_bottom_eV": 4.35}, "HSE06": {"valence_band_top_eV": -0.65, "conduction_band_bottom_eV": 4.43}}, "host_static_permittivity_in_r²SCAN_principal_values": [8.9, 9.5, 9.6], "r²SCAN": {"moments_and_shares": "within VASP's atomic spheres", "nearest_atoms_of_the_replaced_atom_Å": {"N": [1.63, 1.68, 1.71, 1.71]}, "by_charge": {"+1": {"nearest_atoms_Å": {"N": [2.19, 2.19, 2.19, 2.21]}, "guest_off_its_site_Å": 0.15, "largest_move_of_a_host_atom_Å": 0.55, "the_cell's_moment_μB": 0, "highest_filled_orbital": {"eV": -0.21, "percent_on_the_guest": 1}, "lowest_empty_orbital": {"eV": 1.74, "percent_on_the_guest": 99}}, "0": {"nearest_atoms_Å": {"N": [2.28, 2.28, 2.29, 2.3, 2.83]}, "guest_off_its_site_Å": 0.13, "largest_move_of_a_host_atom_Å": 0.64, "the_cell's_moment_μB": 1, "moment_on_the_guest_μB": 0.94, "highest_filled_orbital": {"eV": 3.12, "percent_on_the_guest": 99}, "lowest_empty_orbital": {"eV": 4.1, "percent_on_the_guest": 96}}, "-2": {"nearest_atoms_Å": {"N": [2.26, 2.28, 2.3, 2.31]}, "guest_off_its_site_Å": 0.1, "largest_move_of_a_host_atom_Å": 0.63, "the_cell's_moment_μB": 1, "moment_on_the_guest_μB": 0.87, "highest_filled_orbital": {"percent_on_the_guest": 96}, "lowest_empty_orbital": {"eV": 3.84, "percent_on_the_guest": 98}}}}, "HSE06": {"moments_and_shares": "Hirshfeld's and Voronoi's, in our DFT code", "nearest_atoms_of_the_replaced_atom_Å": {"N": [1.63, 1.68, 1.71, 1.71]}, "by_charge": {"+1": {"nearest_atoms_Å": {"N": [2.18, 2.18, 2.19, 2.2]}, "guest_off_its_site_Å": 0.16, "largest_move_of_a_host_atom_Å": 0.55, "the_cell's_moment_μB": 0, "highest_filled_orbital": {"eV": -0.24, "percent_on_the_guest": 0}, "lowest_empty_orbital": {"eV": 3.19, "percent_on_the_guest": 88}}, "0": {"nearest_atoms_Å": {"N": [2.28, 2.29, 2.3, 2.3, 2.81]}, "guest_off_its_site_Å": 0.13, "largest_move_of_a_host_atom_Å": 0.65, "the_cell's_moment_μB": 1, "moment_on_the_guest_μB": 0.98, "highest_filled_orbital": {"eV": 2.01, "percent_on_the_guest": 94}, "lowest_empty_orbital": {"eV": 5.62, "percent_on_the_guest": 17}}, "-2": {"nearest_atoms_Å": {"N": [2.26, 2.28, 2.29, 2.31]}, "guest_off_its_site_Å": 0.1, "largest_move_of_a_host_atom_Å": 0.64, "the_cell's_moment_μB": 1, "moment_on_the_guest_μB": 0.98, "highest_filled_orbital": {"eV": 3.08, "percent_on_the_guest": 0}, "lowest_empty_orbital": {"eV": 5.54, "percent_on_the_guest": 22}}}}, "DD-RSH-CAM": {"moments_and_shares": "Hirshfeld's and Voronoi's, in our DFT code", "nearest_atoms_of_the_replaced_atom_Å": {"N": [1.63, 1.68, 1.71, 1.71]}, "by_charge": {"+1": {"nearest_atoms_Å": {"N": [2.17, 2.18, 2.18, 2.19]}, "guest_off_its_site_Å": 0.15, "largest_move_of_a_host_atom_Å": 0.54, "the_cell's_moment_μB": 0, "highest_filled_orbital": {"eV": -0.26, "percent_on_the_guest": 0}, "lowest_empty_orbital": {"eV": 5.23, "percent_on_the_guest": 77}}, "0": {"nearest_atoms_Å": {"N": [2.29, 2.3, 2.3, 2.31, 2.82]}, "guest_off_its_site_Å": 0.12, "largest_move_of_a_host_atom_Å": 0.66, "the_cell's_moment_μB": 1, "moment_on_the_guest_μB": 0.98, "highest_filled_orbital": {"eV": 0.82, "percent_on_the_guest": 86}, "lowest_empty_orbital": {"eV": 6.55, "percent_on_the_guest": 16}}, "-2": {"nearest_atoms_Å": {"N": [2.26, 2.28, 2.29, 2.31]}, "guest_off_its_site_Å": 0.11, "largest_move_of_a_host_atom_Å": 0.65, "the_cell's_moment_μB": 1, "moment_on_the_guest_μB": 0.98, "highest_filled_orbital": {"eV": 3.37, "percent_on_the_guest": 0}, "lowest_empty_orbital": {"eV": 6.46, "percent_on_the_guest": 25}}}}}, "structure": {"host": {"relaxed_in": "r²SCAN", "relaxed_by": "our DFT code", "cell": {"a": 9.766, "b": 6.092, "c": 7.183, "beta": 132.7}, "sites": [["Al", "2a", 0, 0, 0], ["Al", "2a", 0.0951, 0, 0.6771], ["Al", "2a", 0.5158, 0, 0.004], ["Al", "4b", 0.2637, 0.2519, 0.5113], ["Al", "4b", 0.3422, 0.2447, 0.1726], ["B", "2a", 0.5887, 0, 0.6741], ["N", "2a", 0.3234, 0, 0.0039], ["N", "2a", 0.4203, 0, 0.671], ["N", "2a", 0.7938, 0, 0.9766], ["N", "2a", 0.9055, 0, 0.6749], ["N", "4b", 0.0727, 0.2707, 0.5221], ["N", "4b", 0.1504, 0.2458, 0.1743]], "starting_structure": "an ordered model of a disordered alloy, made by putting other elements into a structure from the Materials Project or the Crystallography Open Database and relaxing it with the learned potential PET-OMat"}, "defect_in_r²SCAN": {"supercell_vectors_Å": [[9.766, 0.0, 0.005], [4.883, -9.137, 0.003], [-0.018, 0.0, -10.558]], "the_16_nearest_atoms_from_the_guest_by_charge_Å": {"+1": [["N", 0.62, 1.85, -0.99], ["N", 0.52, -0.01, 2.13], ["N", 0.62, -1.85, -0.99], ["N", -2.21, 0.0, 0.05], ["N", 2.76, 0.0, 0.07], ["Al", 2.38, 0.0, 1.94], ["Al", 2.49, 1.63, -0.87], ["Al", 2.49, -1.64, -0.86], ["Al", -0.1, 1.61, -2.7], ["Al", -0.1, -1.62, -2.69], ["Al", -0.09, 3.2, 0.06], ["Al", -0.1, -3.2, 0.06], ["Al", -2.69, 1.57, -0.82], ["Al", -2.62, 0.0, 1.87], ["Al", -2.69, -1.58, -0.82], ["Al", -0.11, 1.6, 2.84]], "0": [["N", 0.58, 0.0, 2.21], ["N", 0.69, -1.92, -1.03], ["N", 0.69, 1.92, -1.04], ["N", -2.3, 0.0, 0.04], ["N", 2.83, 0.0, 0.07], ["Al", 2.42, 0.0, 1.93], ["Al", 2.52, -1.63, -0.87], ["Al", 2.52, 1.63, -0.87], ["Al", -0.06, 1.61, -2.69], ["Al", -0.06, -1.61, -2.69], ["Al", -0.06, 3.19, 0.04], ["Al", -0.06, -3.19, 0.04], ["Al", -2.6, 0.0, 1.86], ["Al", -2.66, 1.58, -0.82], ["Al", -2.66, -1.58, -0.82], ["Al", -0.07, -1.6, 2.83]], "-2": [["N", 0.64, -0.04, 2.16], ["N", 0.69, -1.9, -1.05], ["N", 0.7, 1.89, -1.1], ["N", -2.31, -0.02, -0.03], ["N", 2.86, -0.02, -0.01], ["Al", 2.48, -0.02, 1.86], ["Al", 2.54, 1.6, -0.97], ["Al", 2.52, -1.65, -0.92], ["Al", -0.06, -1.6, -2.72], ["Al", -2.61, -0.03, 1.79], ["Al", -0.05, 3.17, -0.01], ["Al", -0.05, 1.58, -2.76], ["Al", -0.03, 1.56, 2.77], ["Al", -2.66, 1.56, -0.91], ["Al", -2.65, -1.61, -0.9], ["Al", -0.04, -1.66, 2.77]]}}}, "notes": {"on all the methods": ["Charges from +1 to −3 were calculated, in a supercell of 96 atoms whose images lie 9.8 Å apart. There, at one mean-value k-point, away from Γ, VASP relaxed 49 defect structures with PBEsol, and then, with r²SCAN, the best at each charge that the defect held. A relaxation stops, often at its first step in the second functional, once it is predicted to gain under 4 meV more in the first or 8 meV in the second (16 after its first step), and that gain is counted. One that runs out of steps may have up to 50 meV left. The size correction (after Kumagai and Oba) uses a static permittivity of 8.9 to 9.6 by axis. Of the structures in PBEsol, 24 began from random distortions, at charges of +1, 0, −1 and −2. Where PBEsol left other forms near the best there, the lowest few were relaxed in r²SCAN too. That stage found no clearly lower state that is counted.", "With r²SCAN, VASP also ran the states that are stable or nearly so in a larger supercell, of 240 atoms whose images lie 14.4 Å apart, but at a charge of −2, a carrier that was held in the first cell didn't stay localised there by our test, which can be too strict. So they all keep the first cell's energies, of which that state's is less sure than usual.", "Only the nearest neighbours are listed, so longer bonds may be left out.", "Every value leaves out spin–orbit coupling, which in r²SCAN hardly changes the host's gap.", "The host was relaxed with its symmetry kept. On a coarser k-mesh that both codes took, VASP's gap with the supercell's PAW files differs from our DFT code's in HSE06 by −0.005 eV (−0.1%), and in DD-RSH-CAM by −0.019 eV (−0.3%).", "DD-RSH-CAM's share of exact exchange comes from the electronic permittivity in r²SCAN, and wasn't made self-consistent. Fitted to the screening in the random-phase approximation on r²SCAN's bands, its inverse range is 1.45 Å⁻¹.", "The search can still miss a lower structure. In 91 settled defects of a random sample, twelve further random starting structures at each charge that they held lowered the least energy at some Fermi level by over 0.1 eV in 11, in r²SCAN's first supercell. The median of those falls was 0.4 eV (17% of the gap), and the largest 1.9 eV. Counting unstable charges too, 27 of 424 states fell by over 0.1 eV. This record's values include no such further random structures.", "To scale any error here, 0.1 eV is 2% of this crystal's gap in HSE06. The tests and other runs of ours that the methods' notes cite mostly used earlier builds of the programs."], "on r²SCAN": ["Aligned by the mean electrostatic potential, HSE06's valence-band top lies 0.65 eV below r²SCAN's, and its conduction-band bottom 0.08 eV above r²SCAN's, whose gap is 4.35 eV with the supercell's settings. Unless it is said below, a deep level stays put while those edges move, so its depth changes by that edge's shift.", "The level (0/−2) takes more than one electron at once (negative U), and there the charge −1 lies 0.13 eV higher.", "At a charge of +1, it has 4 N at 2.19 to 2.21 Å, where B had 4 N at 1.63 to 1.71 Å. At a charge of 0, with one unpaired electron and 96% of the atoms' spin on one Ce, it has 4 N at 2.29 Å, where B had 4 N at 1.63 to 1.71 Å. At a charge of −2, with one unpaired electron and 92% of the atoms' spin on one Ce, it has 4 N at 2.26 to 2.31 Å, where B had 4 N at 1.63 to 1.71 Å.", "These energies put the crystal 135 meV per atom above its competing phases of other formulas, so it is taken as level with them, which narrows the chemical potentials' range or fixes them.", "At a charge of 0 the defect can capture a hole from the valence-band top, which frees 2.58 eV. The atoms then move, by 0.9 amu^½ Å in mass-weighted distance, and give 0.61 eV to phonons, so the emission peaks at 1.97 eV. Of that relaxation, 0.23 eV is the correction for the cell's size, mostly for the ions' polarisation beyond it. The motion and its forces are only those within the cell. By the forces that set off that motion, the phonons' mean energy is 81 meV, and so the Huang–Rhys factor is 7.5. That makes the band 0.52 eV wide at half its height in the cold, and 0.55 eV at 300 K. The two states' parabolas cross 1.6 eV up, which is the classical barrier to capture without light. Any error in HSE06's gap passes into these energies. Stiff modes rule the phonons' mean energy, so the Huang–Rhys factor is a lower bound. This isn't the light of a transition within Ce's own d or f shells, which wasn't calculated. In our tests of an earlier version of this method in GaN, emission peaks were 0.15 to 0.9 eV too low, or 4 to 26% of its gap.", "At a charge of −1 at least one starting structure didn't settle, or moved atoms too far out for this cell, and is left out. Where Ce has a partly filled d or f shell, its levels are less sure, since r²SCAN misplaces such a shell. Spin–orbit coupling is left out, though it is strong in the f shell of Ce. That near the conduction-band bottom, and at so high a charge, (0/−2) may not lie in the gap at all, given the error of the correction for the cell's size.", "N₂ is taken as no richer than at 1000 K and 1 bar, and all else is at 0 K. With the Fermi level less than 2.62 eV above the valence-band top, or less than 0.22 eV below the conduction-band bottom, its energy is below zero, so it would form until it had pushed the Fermi level back. No growth is in equilibrium with so unstable a crystal. When neutral it costs about nothing, so it mixes freely with the host.", "The supercell's shape and volume were held, and the strain around this Ce reaches its images, so the formation energies may be too high or too low.", "By this method, the last electron at a charge of −2 is bound hardly more deeply, if at all, than one that traps itself in the perfect crystal, which gains perhaps 0.32 eV with its self-interaction avoided. So it may belong or pass to the host, and that charge may not be stable. HSE06 often makes so wide a gap too narrow, by a few tenths of an eV or, in the widest, by over 2 eV, so levels may lie further from one edge or both than is given, and one just inside the true gap may be missed. The edges' error also passes into the formation energies of charged states, and of those with a shallow or localised carrier.", "The chemical potentials rest on energies at 0 K in r²SCAN, by our DFT code, of the elements, the host and any competing phases, each relaxed within its symmetry and searched for lower magnetic states in small cells. Those phases were picked from lists of known and predicted crystals by earlier calculations and learned potentials' estimates, so one may have been missed. Unmeasured cells that seem to be only the host with a little of the guest weren't counted."], "on HSE06": ["Our DFT code then relaxed the perfect cell and five of the defect's structures in HSE06, on the same lattice. The perfect cell's atoms moved by up to 0.01 Å, which gained 0.01 eV, and the defect's structures were given the same moves beforehand. The valence-band top and the gap of 5.04 eV are HSE06's by our DFT code for the crystal's own cell, whose atoms were relaxed likewise, but on a k-mesh and with its symmetry kept. That narrowed the gap by 0.04 eV.", "At each structure's end our DFT code searched for a lower electronic state, with the net spin free. The atoms were held in that search, so it can miss a state that is lower only once they have moved. For the states that count it found none more than 0.03 eV lower.", "As the Fermi level rises through the gap, the defect's charge goes from +1 to 0, then −2. (+1/0) lies 2.15 eV above the valence-band top and 2.90 eV below the conduction-band bottom. (0/−2) lies 4.73 eV above the valence-band top and 0.32 eV below the conduction-band bottom. It takes more than one electron at once (negative U), and there the charge −1 lies 0.18 eV higher.", "Counting from the valence-band top, the study from r²SCAN's energies, in HSE06's gap of 5.08 eV on r²SCAN's structure, has (+1/0) at 2.58 eV; (0/−2) at 4.88 eV.", "At a charge of +1, it has 4 N at 2.19 Å, where B had 4 N at 1.63 to 1.71 Å. At a charge of 0, with one unpaired electron and 96% of the atoms' spin on one Ce, it has 4 N at 2.29 Å, where B had 4 N at 1.63 to 1.71 Å. At a charge of −2, with one unpaired electron and 96% of the atoms' spin on one Ce, it has 4 N at 2.26 to 2.31 Å, where B had 4 N at 1.63 to 1.71 Å.", "The defect's own relaxation in HSE06 gained 0.01 eV at +1, 0.01 eV at 0, 0.02 eV at −1, 0.02 eV at −2 and 0.14 eV at −3.", "At a charge of +1 the defect can capture an electron from the conduction-band bottom, which frees 2.90 eV. The atoms then move, by 1.0 amu^½ Å in mass-weighted distance, and give 0.82 eV to phonons, so the emission peaks at 2.08 eV. Of that relaxation, 0.24 eV is the correction for the cell's size, mostly for the ions' polarisation beyond it. The motion and its forces are only those within the cell. By the forces that set off that motion, the phonons' mean energy is 88 meV, and so the Huang–Rhys factor is 9.3. That makes the band 0.63 eV wide at half its height in the cold, and 0.65 eV at 300 K. The two states' parabolas cross 1.3 eV up, which is the classical barrier to capture without light. Any error in HSE06's gap passes into these energies. Stiff modes rule the phonons' mean energy, so the Huang–Rhys factor is a lower bound. This isn't the light of a transition within Ce's own d or f shells, which wasn't calculated. This hybrid's light, as it's calculated here, wasn't checked against measurement.", "At a charge of −1 at least one starting structure didn't settle, or moved atoms too far out for this cell, and is left out. Where Ce has a partly filled d or f shell, its levels are less sure, since its starting structures and spins come from semilocal functionals, and a hybrid too can misplace such a shell. Spin–orbit coupling is left out, though it is strong in the f shell of Ce.", "In the study in r²SCAN, the last electron at a charge of −2 is bound hardly more deeply, if at all, than one that traps itself in the perfect crystal, which gains perhaps 0.32 eV with its self-interaction avoided. So it may belong or pass to the host, and that charge may not be stable. HSE06 often makes so wide a gap too narrow, by a few tenths of an eV or, in the widest, by over 2 eV, so levels may lie further from one edge or both than is given, and one just inside the true gap may be missed."], "on DD-RSH-CAM": ["Our DFT code then relaxed the perfect cell and five of the defect's structures in DD-RSH-CAM, on the same lattice. The perfect cell's atoms hardly moved. The valence-band top and the gap of 5.89 eV are DD-RSH-CAM's by our DFT code for the crystal's own cell, whose atoms were relaxed likewise, but on a k-mesh and with its symmetry kept. That hardly changed the gap. DD-RSH-CAM's share of exact exchange falls from 100% at short range to 23% at long range, which is the inverse of the crystal's electronic permittivity, and is half way between at 0.3 Å.", "At each structure's end our DFT code searched for a lower electronic state, with the net spin free. The atoms were held in that search, so it can miss a state that is lower only once they have moved. For the states that count it found none more than 0.03 eV lower.", "As the Fermi level rises through the gap, the defect's charge goes from +1 to 0, then −2. (+1/0) lies 2.78 eV above the valence-band top and 3.12 eV below the conduction-band bottom. (0/−2) lies 5.33 eV above the valence-band top and 0.57 eV below the conduction-band bottom. It takes more than one electron at once (negative U), and there the charge −1 lies 0.18 eV higher.", "Counting from the valence-band top, the study from r²SCAN's energies, in HSE06's gap of 5.1 eV, has (+1/0) at 2.58 eV; (0/−2) at 4.88 eV. That puts (+1/0) 2.50 eV and (0/−2) 0.21 eV below HSE06's conduction-band bottom.", "At a charge of +1, it has 4 N at 2.18 Å, where B had 4 N at 1.63 to 1.71 Å. At a charge of 0, with one unpaired electron and 96% of the atoms' spin on one Ce, it has 4 N at 2.30 Å, where B had 4 N at 1.63 to 1.71 Å. At a charge of −2, with one unpaired electron and 95% of the atoms' spin on one Ce, it has 4 N at 2.26 to 2.31 Å, where B had 4 N at 1.63 to 1.71 Å.", "The defect's own relaxation in DD-RSH-CAM gained 0.02 eV at +1, 0.02 eV at 0, 0.03 eV at −1, 0.04 eV at −2 and 0.26 eV at −3.", "At a charge of +1 the defect can capture an electron from the conduction-band bottom, which frees 3.12 eV. The atoms then move, by 1.1 amu^½ Å in mass-weighted distance, and give 0.92 eV to phonons, so the emission peaks at 2.20 eV. Of that relaxation, 0.25 eV is the correction for the cell's size, mostly for the ions' polarisation beyond it. The motion and its forces are only those within the cell. By the forces that set off that motion, the phonons' mean energy is 89 meV, and so the Huang–Rhys factor is 10. That makes the band 0.67 eV wide at half its height in the cold, and 0.69 eV at 300 K. The two states' parabolas cross 1.3 eV up, which is the classical barrier to capture without light. Any error in DD-RSH-CAM's gap passes into these energies. Stiff modes rule the phonons' mean energy, so the Huang–Rhys factor is a lower bound. This isn't the light of a transition within Ce's own d or f shells, which wasn't calculated. This hybrid's light, as it's calculated here, wasn't checked against measurement.", "At a charge of −1 at least one starting structure didn't settle, or moved atoms too far out for this cell, and is left out. Where Ce has a partly filled d or f shell, its levels are less sure, since its starting structures and spins come from semilocal functionals, and a hybrid too can misplace such a shell. Spin–orbit coupling is left out, though it is strong in the f shell of Ce.", "In the study in r²SCAN, the last electron at a charge of −2 is bound hardly more deeply, if at all, than one that traps itself in the perfect crystal, which gains perhaps 0.32 eV with its self-interaction avoided. So it may belong or pass to the host, and that charge may not be stable."]}, "run_times": ["HSE06 single point, with a search for lower states, in our DFT code, 2 runs (96 atoms): 156 to 3,033 s each on 8 vCPUs (AMD EPYC, Intel Xeon).", "HSE06 relaxation, with a search for lower states, in our DFT code, 6 runs (96 atoms): 151 to 3,592 s each on 8 vCPUs (AMD EPYC, Intel Xeon).", "HSE06 band edges of the host in our DFT code (16 atoms): 18 s on 16 vCPUs (AMD EPYC).", "HSE06 relaxation of the host's own cell in our DFT code (16 atoms): 50 s on 8 vCPUs (AMD EPYC).", "HSE06 band edges of the host in our DFT code (16 atoms): 128 s on 8 vCPUs (Intel Xeon).", "DD-RSH-CAM single point, with a search for lower states, in our DFT code, 2 runs (96 atoms): 243 to 4,743 s each on 8 vCPUs (AMD EPYC, Intel Xeon).", "DD-RSH-CAM relaxation, with a search for lower states, in our DFT code, 6 runs (96 atoms): 151 to 14,628 s each on 8 vCPUs (AMD EPYC, Intel Xeon).", "DD-RSH-CAM band edges of the host in our DFT code (16 atoms): 27 s on 16 vCPUs (AMD EPYC).", "DD-RSH-CAM relaxation of the host's own cell in our DFT code (16 atoms): 93 s on 8 vCPUs (AMD EPYC).", "DD-RSH-CAM band edges of the host in our DFT code (16 atoms): 83 s on 8 vCPUs (AMD EPYC).", "HSE06 single point of a reference in our DFT code, 2 runs (1 to 12 atoms): 19 to 41 s each on 8 vCPUs (AMD EPYC).", "r²SCAN single point, with a search for lower states, in our DFT code, 4 runs (96 atoms): 30 to 457 s each on 8 vCPUs (AMD EPYC, Intel Xeon).", "r²SCAN single point of a reference in our DFT code, 2 runs (1 to 12 atoms): 3 to 9 s each on 8 vCPUs (AMD EPYC).", "G₀W₀ of the host in our DFT code (16 atoms): 20 s on 16 vCPUs (AMD EPYC).", "G₀W₀ of a doped supercell in our DFT code (96 atoms): 49 s on 16 vCPUs (AMD EPYC)."]}